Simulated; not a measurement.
{"formula": "Mg3Ir", "space_group": "P6_3cm", "property": "electric field gradients and quadrupole couplings", "method": {"name": "r²SCAN", "program": "dft", "known_error": "These runs use's own PAW data, which differ from the ground state's."}, "notes": ["The gradients are for atoms at rest. Vzz is the tensor's principal value of largest size. A coupling is the size of eQVzz/h, for the isotope's tabulated quadrupole moment Q (Stone, IAEA, INDC(NDS)-0833, 2021). A site's number counts its element's sites in the structure's order.", "Spin–orbit coupling is left out, which can move the gradients at and beside Ir. In our tests it moved some heavy elements' by next to nothing, and Bi's in Bi₂Se₃ by over half."], "caution": "Some of these results are doubtful; see the notes after them.", "values": {"sites": {"Mg1": {"Vzz_1e21_V_per_m2": 2.93, "asymmetry": 0.0, "isotope": "25Mg", "quadrupole_coupling_size_MHz": 14.1, "highest_NQR_line_MHz": 4.24}, "Mg2": {"Vzz_1e21_V_per_m2": 3.11, "asymmetry": 0.0, "isotope": "25Mg", "quadrupole_coupling_size_MHz": 15.0, "highest_NQR_line_MHz": 4.49}, "Mg3": {"Vzz_1e21_V_per_m2": 1.64, "asymmetry": 0.46, "isotope": "25Mg", "quadrupole_coupling_size_MHz": 7.88, "highest_NQR_line_MHz": 2.28}, "Mg4": {"Vzz_1e21_V_per_m2": -1.55, "asymmetry": 0.69, "isotope": "25Mg", "quadrupole_coupling_size_MHz": 7.45, "highest_NQR_line_MHz": 2.07}, "Ir": {"Vzz_1e21_V_per_m2": -4.41, "asymmetry": 0.49, "Vzz_axis": "towards a neighbouring Mg", "isotope": "191Ir", "quadrupole_coupling_size_MHz": 87.1, "highest_NQR_line_MHz": 45.2}}}, "structure": {"cell": {"a": 7.856, "c": 8.204}, "sites": [["Mg", "2a", 0, 0, 0], ["Mg", "4b", "1/3", "2/3", 0.1095], ["Mg", "6c", 0.2872, 0, 0.2368], ["Mg", "6c", 0.3714, 0, 0.8961], ["Ir", "6c", 0.3282, 0, 0.567]], "relaxed_in": "r²SCAN", "starting_structure": "a calculated one from the Materials Project"}, "ground_state": {"method": "r²SCAN", "program": "dft", "energy_above_hull_meV_per_atom": 0, "magnetic_order": "none"}, "notes_on_the_results": {"notes": ["At Ir, a coarser mesh of k-points changes the gradient by 17%.", "By Löwdin's projections in the DFT code, Ir's d orbitals hold 8.88 electrons, and dxy + dx²−y² − (dxz + dyz)/2 − dz² is 0.00, with z along the axis of Vzz. These counts move charge from anions to cations, so they compare only between sites with like neighbours, and to about 0.03 electron. A positive imbalance makes Vzz more positive, but uneven p orbitals, which aren't counted, often outweigh it.", "The gradient at Ir is less sure than the known error says.", "At Mg1, Mg2, Mg3 and Mg4, a coarser mesh of k-points may change the gradient by up to a quarter, or by 0.04 × 10²¹ V/m² where it is small."]}, "run_times": {"this_property": ["r²SCAN single point with electric field gradients (24 atoms, 8×8×8 k-mesh): 2.2 min on 4 vCPUs (Intel Xeon).", "r²SCAN single point with electric field gradients on a coarser k-mesh as a check (24 atoms, 294 k-points): 1.7 min on 4 vCPUs (Intel Xeon).", "r²SCAN single point (24 atoms, 294 k-points): 24 s on 16 vCPUs (AMD EPYC).", "Together these used 22 vCPU-minutes."]}}